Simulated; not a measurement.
{"formula": "Sn2IF3", "space_group": "Cmcm", "property": "Seebeck coefficient against doping and temperature", "of": {"carriers": "holes"}, "method": {"name": "Boltzmann equation at a constant relaxation time, on r²SCAN's bands with spin–orbit coupling", "program": "The DFT code and BoltzTraP2 26.3.1", "known_error": "In our only tests with gaps over 1 eV in r²SCAN, on three oxides and TiCoSb, whose gaps reach 2.2 eV, it fell short of all 14 measured coefficients, typically by a third. Our checks add no k-points between the lines that a note describes, so a value can occasionally be off by several times what they show, above all where many bands cross near an edge, as in a supercell."}, "notes": ["Each mass is that of one parabolic band with as many holes and the same conductivity or Seebeck coefficient.", "The values without an axis are for grains of all orientations side by side.", "While one sign of carrier conducts, the coefficient depends on how the relaxation time changes with energy, and not on its length. The second set of values has scattering in proportion to the density of states, which in doped crystals missed measurements by more, nearly always falling short, and sometimes had the wrong sign.", "Doping only moves the Fermi level in the static crystal's bands, which is crude at 10²¹ per cm³. Phonon drag and polarons are left out, and whether the crystal can be so doped or so heated isn't calculated.", "The remaining notes are on the crystal's structure and ground state.", "The gap of a halide in r²SCAN is typically 25 to 35% too narrow, by our tests.", "With spin–orbit coupling a gap in r²SCAN is usually too narrow, so it needn't be nearer the real one than the gap without."], "structure": {"cell": {"a": 4.311, "b": 14.168, "c": 9.055}, "sites": [["Sn", "8f", 0, 0.1416, 0.0382], ["I", "4c", 0, 0.4987, 0.25], ["F", "4c", 0, 0.2077, 0.25], ["F", "8f", 0, 0.2902, 0.5399]], "relaxed_in": "r²SCAN", "starting_structure": "a calculated one from the Materials Project"}, "values": {"net_doping_per_cm3": [1e+18, 1e+19, 1e+20, 1e+21], "seebeck_coefficient_microvolt_per_K": {"300 K": [466, 272, 112, 82], "600 K": [602, 406, 230, 134], "900 K": [706, 509, 320, 171]}, "seebeck_coefficient_with_scattering_by_density_of_states_microvolt_per_K": {"300 K": [410, 217, 56, -30], "600 K": [504, 307, 122, -3], "900 K": [580, 383, 191, 45]}, "seebeck_coefficient_by_axis_microvolt_per_K": {"a": {"300 K": [466, 273, 114, 70], "600 K": [600, 404, 227, 126], "900 K": [702, 504, 316, 167]}, "b": {"300 K": [470, 276, 110, 79], "600 K": [590, 393, 214, 117], "900 K": [680, 483, 293, 141]}, "c": {"300 K": [463, 269, 110, 102], "600 K": [612, 416, 245, 154], "900 K": [726, 529, 341, 188]}}, "conductivity_over_relaxation_time_1e18_per_ohm_m_s": {"300 K": [0.036, 0.35, 3.1, 18], "600 K": [0.027, 0.27, 2.5, 17], "900 K": [0.02, 0.2, 1.9, 15]}, "conductivity_over_relaxation_time_by_axis_1e18_per_ohm_m_s": {"a": {"300 K": [0.058, 0.57, 5.1, 29], "600 K": [0.044, 0.44, 4.0, 26], "900 K": [0.032, 0.31, 3.0, 23]}, "b": {"300 K": [0.018, 0.18, 1.6, 7.3], "600 K": [0.014, 0.13, 1.2, 7.0], "900 K": [0.009, 0.089, 0.84, 5.9]}, "c": {"300 K": [0.031, 0.31, 2.7, 18], "600 K": [0.024, 0.24, 2.2, 17], "900 K": [0.019, 0.19, 1.8, 16]}}, "fermi_level_below_the_valence_band_top_eV": {"300 K": [-0.08, -0.01, 0.08, 0.24], "600 K": [-0.22, -0.1, 0.03, 0.21], "900 K": [-0.41, -0.23, -0.05, 0.16]}, "conductivity_mass_in_electron_masses": {"300 K": [0.79, 0.8, 0.9, 1.6], "600 K": [1.0, 1.0, 1.1, 1.7], "900 K": [1.4, 1.4, 1.5, 1.9]}, "seebeck_mass_in_electron_masses": {"300 K": [0.81, 0.81, 0.89, 2.9], "600 K": [1.2, 1.2, 1.3, 2.6], "900 K": [1.7, 1.7, 1.9, 2.5]}, "highest_power_factor_over_relaxation_time_1e10_W_per_m_K2_s": {"300 K": 12, "600 K": 30, "900 K": 44}, "doping_at_that_power_factor_per_cm3": {"300 K": 1e+21, "600 K": 1e+21, "900 K": 1e+21}, "seebeck_coefficient_at_that_power_factor_microvolt_per_K": {"300 K": 82, "600 K": 134, "900 K": 171}, "with_a_coefficient_of_at_least_100_microvolt_per_K": {"highest_power_factor_over_relaxation_time_1e10_W_per_m_K2_s": {"300 K": null}, "doping_at_that_power_factor_per_cm3": {"300 K": null}, "seebeck_coefficient_at_that_power_factor_microvolt_per_K": {"300 K": null}}, "gap_of_these_bands_eV": 2.69}, "ground_state": {"method": "r²SCAN", "program": "dft", "energy_above_hull_meV_per_atom": 0, "magnetic_order": "none"}, "notes_on_the_results": {"notes": ["The bands have a gap of 2.69 eV, against a gap of 2.81 eV without spin–orbit coupling.", "Within 0.3 eV of their top, the valence bands have maxima at the zone-boundary point k = (0, 1, 0) (one valley), at Γ (one valley, 0.19 eV lower), at a point near k = (0, 0.31, 0) (2 valleys, 0.23 eV lower), at a point near k = (0.16, 0.99, 0.5) (2 valleys, 0.25 eV lower) and further off at other points. Here k is in the reciprocal axes of the conventional cell. Valleys with a barrier of under 15 meV between them count as one. Where two bands cross, the interpolation can make the crossing look like a valley.", "The sums count the calculated bands' states within 1.2 eV of the band edges, with BoltzTraP2's limit on the Fermi function's argument (fd._FD_XMAX) set to 60. For the second set, our script finds the mean squared velocity at each energy in bins of 0.005 meV, on up to eight randomly shifted k-meshes.", "BoltzTraP2 interpolated the bands from 831 k-points that symmetry leaves distinct, and misses further points near the edges by about 1 meV. The crystal's lattice planes lie up to 9.1 Å apart, so each k-point near a band edge was put on a line of 12 across the zone, at right angles to those planes. As a check, the sums were repeated with lines of half as many, and with a Fourier series that is smoother from one line to the next, each time with other random shifts. That changes the given tables of Seebeck coefficients and conductivities by 2% or less, with a coefficient's size taken as at least 86 μV/K and at most 500. Any that it changes by over 5%, or doesn't give, is null, as is an axis's coefficient wherever its conductivity is. So is any mass or power factor that rests on one, or itself changes by over 10%, or whose best doping isn't settled.", "The highest power factor is sought among the dopings of 10¹⁷ to 10²¹ per cm³ that give the coefficient the carriers' own sign, and leave the Fermi level within 0.5 eV of the gap. At 300, 600 and 900 K it is still rising at one of those limits. At 300 K its coefficient is under 100 μV/K in size, so the carriers' own conduction of heat would leave a poor thermoelectric."]}, "run_times": {"this_property": ["r²SCAN+SOC single point with band energies, 3 runs (12 atoms, 48 k-points): from 18 s (bands at 34 k-points) to 46 s (bands at 152 k-points) on 16 vCPUs (AMD EPYC), summing to 1.8 min.", "r²SCAN+SOC single point with band energies, 3 runs (12 atoms, 48 k-points, bands at 175 k-points): 53 s to 2.4 min each on 16 vCPUs (Intel Xeon), summing to 5.4 min.", "BoltzTraP2, band interpolation and Boltzmann transport, 3 runs (12 atoms, 8 bands): from 11 s (658 irreducible k-points) to 17 s (831 irreducible k-points) on 4 vCPUs (AMD EPYC), summing to 42 s.", "BoltzTraP2, band interpolation and search for valleys (12 atoms, 8 bands, 312 irreducible k-points): 3 s on 4 vCPUs (AMD EPYC).", "Together these used 2.0 vCPU-hours."]}}